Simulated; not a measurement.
{"formula": "BaAl2O4", "space_group": "Ama2", "property": "Seebeck coefficient against doping and temperature", "of": {"carriers": "electrons"}, "method": {"name": "Boltzmann equation at a constant relaxation time, on r²SCAN's bands with spin–orbit coupling", "program": "The DFT code and BoltzTraP2 26.3.1", "known_error": "In our only tests with gaps over 1 eV in r²SCAN, on three oxides and TiCoSb, whose gaps reach 2.2 eV, it fell short of all 14 measured coefficients, typically by a third. Our checks add no k-points between the lines that a note describes, so a value can occasionally be off by several times what they show, above all where many bands cross near an edge, as in a supercell."}, "notes": ["Each mass is that of one parabolic band with as many electrons and the same conductivity or Seebeck coefficient.", "The values without an axis are for grains of all orientations side by side.", "While one sign of carrier conducts, the coefficient depends on how the relaxation time changes with energy, and not on its length. The second set of values has scattering in proportion to the density of states, which in doped crystals missed measurements by more, nearly always falling short, and sometimes had the wrong sign.", "The highest power factor is sought among the dopings of 10¹⁷ to 10²¹ per cm³ that give the coefficient the carriers' own sign, and leave the Fermi level within 0.5 eV of the gap.", "Doping only moves the Fermi level in the static crystal's bands, which is crude at 10²¹ per cm³. Phonon drag and polarons are left out, and whether the crystal can be so doped or so heated isn't calculated.", "The remaining notes are on the crystal's structure and ground state.", "The gap in r²SCAN is typically 20 to 30% too narrow, by our tests."], "caution": "Some of these results are doubtful; see the notes after them.", "structure": {"cell": {"a": 8.808, "b": 9.124, "c": 5.172}, "sites": [["Ba", "4b", 0.25, 0.003, 0], ["Al", "8c", 0.0546, 0.3303, 0.0111], ["O", "4a", 0, 0, 0.6385], ["O", "4b", 0.25, 0.3181, 0.066], ["O", "8c", 0.0252, 0.3191, 0.6759]], "relaxed_in": "r²SCAN", "starting_structure": "a calculated one from the Open Quantum Materials Database"}, "values": {"net_doping_per_cm3": [1e+18, 1e+19, 1e+20, 1e+21], "seebeck_coefficient_microvolt_per_K": {"300 K": [-396, -206, -65, null], "600 K": [-486, -291, -119, null], "900 K": [-540, -343, -160, null]}, "seebeck_coefficient_with_scattering_by_density_of_states_microvolt_per_K": {"300 K": [-350, -165, -41, null], "600 K": [-438, -244, -81, null], "900 K": [-489, -293, -115, null]}, "seebeck_coefficient_by_axis_microvolt_per_K": {"a": {"300 K": [-395, -206, -65, null], "600 K": [-486, -290, -118, null], "900 K": [-539, -343, -160, null]}, "b": {"300 K": [-395, -205, -64, null], "600 K": [-485, -290, -118, null], "900 K": [-538, -341, -158, null]}, "c": {"300 K": [-396, -206, -65, null], "600 K": [-487, -292, -120, null], "900 K": [-542, -345, -163, null]}}, "conductivity_over_relaxation_time_1e18_per_ohm_m_s": {"300 K": [0.059, 0.59, 5.6, null], "600 K": [0.057, 0.57, 5.5, null], "900 K": [0.055, 0.55, 5.3, null]}, "conductivity_over_relaxation_time_by_axis_1e18_per_ohm_m_s": {"a": {"300 K": [0.056, 0.56, 5.3, null], "600 K": [0.054, 0.54, 5.1, null], "900 K": [0.052, 0.52, 5.0, null]}, "b": {"300 K": [0.056, 0.56, 5.3, null], "600 K": [0.054, 0.54, 5.1, null], "900 K": [0.052, 0.52, 4.9, null]}, "c": {"300 K": [0.065, 0.65, 6.2, null], "600 K": [0.064, 0.63, 6.1, null], "900 K": [0.062, 0.62, 6.0, null]}}, "fermi_level_above_the_conduction_band_bottom_eV": {"300 K": [-0.05, 0.02, 0.16, null], "600 K": [-0.16, -0.04, 0.14, null], "900 K": [-0.29, -0.11, 0.12, null]}, "conductivity_mass_in_electron_masses": {"300 K": [0.48, 0.48, 0.5, null], "600 K": [0.49, 0.49, 0.52, null], "900 K": [0.51, 0.51, 0.53, null]}, "seebeck_mass_in_electron_masses": {"300 K": [0.47, 0.47, 0.48, null], "600 K": [0.47, 0.47, 0.48, null], "900 K": [0.48, 0.48, 0.48, null]}, "highest_power_factor_over_relaxation_time_1e10_W_per_m_K2_s": {"300 K": 2.8, "600 K": 7.8, "900 K": 14}, "doping_at_that_power_factor_per_cm3": {"300 K": 3e+19, "600 K": 8e+19, "900 K": 1e+20}, "seebeck_coefficient_at_that_power_factor_microvolt_per_K": {"300 K": -132, "600 K": -136, "900 K": -137}, "gap_of_these_bands_eV": 4.54}, "ground_state": {"method": "r²SCAN", "program": "dft", "energy_above_hull_meV_per_atom": 0, "magnetic_order": "none"}, "notes_on_the_results": {"notes": ["The bands have a gap of 4.54 eV, against a gap of 4.54 eV without spin–orbit coupling.", "Within 0.3 eV of their bottom, the conduction bands have minima at Γ (one valley).", "The sums count the calculated bands' states within 1.2 eV of the band edges, with BoltzTraP2's limit on the Fermi function's argument (fd._FD_XMAX) set to 60. For the second set, our script finds the mean squared velocity at each energy in bins of 0.005 meV, on up to eight randomly shifted k-meshes.", "BoltzTraP2 interpolated the bands from 407 k-points that symmetry leaves distinct, and misses further points near the edges by about 1 meV. The crystal's lattice planes lie up to 8.8 Å apart, so each k-point near a band edge was put on a line of 12 across the zone, at right angles to those planes. As a check, the sums were repeated with lines of half as many, and with a Fourier series that is smoother from one line to the next, each time with other random shifts. That changes the given tables of Seebeck coefficients and conductivities by 5% or less, with a coefficient's size taken as at least 86 μV/K and at most 500.", "A null Seebeck coefficient at one doping is where the Fermi level would lie over 0.5 eV beyond the gap, which wasn't calculated."]}, "run_times": {"this_property": ["r²SCAN+SOC single point with band energies, 3 runs (14 atoms, 48 k-points): from 22 s (bands at 29 k-points) to 71 s (bands at 91 k-points) on 16 vCPUs, summing to 1.9 min.", "r²SCAN+SOC single point with band energies, 2 runs (14 atoms, 48 k-points): 58 s (bands at 141 k-points) and 63 s (bands at 140 k-points) on 16 vCPUs (Intel Xeon).", "BoltzTraP2, band interpolation and Boltzmann transport, 3 runs (14 atoms, 20 bands): from 25 s to 35 s (both of those: 407 irreducible k-points) on 4 vCPUs (AMD EPYC), summing to 90 s.", "BoltzTraP2, band interpolation and search for valleys (14 atoms, 20 bands, 132 irreducible k-points): 3 s on 4 vCPUs (AMD EPYC).", "Together these used 69 vCPU-minutes."]}}